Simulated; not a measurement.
{"formula": "Sc6Sn2Sb", "space_group": "P-62m", "property": "Mössbauer parameters", "of": {"nucleus": "121Sb"}, "method": {"name": "r²SCAN", "program": "dft", "known_error": "In our tests its isomer shifts missed 16 measured ones by 0.5 mm/s on average, and its quadrupole couplings missed 83 measured ones of various elements, three of them Sb's, by 10% in the median."}, "notes": ["The parameters are for atoms at rest. Velocities are for the γ ray of 37.13 keV. The coupling is eQVzz, for the ground level's tabulated quadrupole moment Q of −543 mb (Stone, IAEA, INDC(NDS)-0833, 2021).", "The hyperfine field rests on the calculated magnetic order, leaves out its orbital and dipolar parts, and isn't given as a value. At Sb in Pd₂MnSb it was 15% too large (Phys. Rev. C 13, OSTI 7362589).", "The isomer shift is against InSb, from the density at the nucleus by a straight line that is fitted to the measured shifts of 16 sites. In our tests that line put InSb itself at +0.47 mm/s, and not at zero. How well it ranks similar crystals hasn't been tested.", "Spin–orbit coupling is left out, which can move the gradients at and beside Sn and Sb. In our tests it moved some heavy elements' by next to nothing, and Bi's in Bi₂Se₃ by over half.", "The gradients are those of the magnetic state, whose order, uneven filling of the orbitals or slight distortion can give a site a gradient or an asymmetry that the structure's symmetry forbids.", "The remaining notes are on the crystal's structure and ground state.", "r²SCAN can give a metal moments that are too large, or that the real one lacks, and can choose the wrong order."], "caution": "The crystal's structure or ground state is in some doubt; see the notes after the results.", "values": {"sites": {"Sb": {"isomer_shift_mm_per_s": 1.96, "quadrupole_coupling_mm_per_s": 4.47, "Vzz_1e21_V_per_m2": -10.2, "asymmetry": 0, "Vzz_axis": "along c", "contact_hyperfine_field_T": null}}}, "structure": {"cell": {"a": 7.717, "c": 4.169}, "sites": [["Sc", "3f", 0.2573, 0, 0], ["Sc", "3g", 0.5911, 0, 0.5], ["Sn", "2c", "1/3", "2/3", 0], ["Sb", "1b", 0, 0, 0.5]], "relaxed_in": "r²SCAN", "starting_structure": "a calculated one from the Alexandria database"}, "ground_state": {"method": "r²SCAN", "program": "dft", "energy_above_hull_meV_per_atom": 58, "magnetic_order": "ferromagnetic", "kind_of_order_is_decided_in_this_method": false}, "notes_on_the_results": {"notes": ["At Sb the calculation gives a contact hyperfine field of −1.4 T, counted as positive along the crystal's net spin moment.", "By Löwdin's projections, Sb's valence shell holds 1.52 s and 4.10 p electrons, of which the p orbital along the axis of Vzz holds 1.37 electrons, and the two across it 1.36 each on average. These counts move charge from anions to cations, so they compare only between sites with like neighbours, and to about 0.03 electron. In our tests an imbalance of under 0.2 electron followed the gradient poorly. In a few test crystals an s electron was worth about −19 mm/s of shift, and a p electron +1.", "The remaining notes are on the crystal's structure and ground state.", "The magnetic order is undecided, since the lowest states are too close to rank with confidence."]}, "run_times": {"this_property": ["r²SCAN single point with electric field gradients, 2 runs (9 atoms, spin-polarised): 80 s (1,215 k-points) and 2.6 min (2,420 k-points) on 16 vCPUs (AMD EPYC).", "r²SCAN single point (9 atoms, 576 k-points, spin-polarised): 3.1 min on 4 vCPUs (AMD EPYC).", "Together these used 75 vCPU-minutes."]}}